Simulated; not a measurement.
{"formula": "CsVO2(NO3)2", "space_group": "P2_12_12_1", "property": "refractive index and optical absorption", "method": {"name": "r²SCAN by independent particles, moved to HSE06's gap, without excitons, local fields, phonons or spin–orbit coupling", "program": "dft", "known_error": "In our tests on 54 crystals with direct gaps over 1.2 eV, it missed the refractive index measured below the gap by 3% on average, while Abbe numbers were about a quarter too high, and absorption near the edge was often only half the measured."}, "notes": ["The onsets share the error of HSE06's gap. In our tests on 25 oxides of early transition metals to which it gave 2 to 4 eV, HSE06 missed the measured gap, mostly an edge of absorption, by 0.4 eV on average, and was usually too wide.", "The remaining notes are on the crystal's structure and ground state.", "The gap in r²SCAN is typically 20 to 30% too narrow, by our tests."], "caution": "Some of these results are doubtful; see the notes after them.", "structure": {"cell": {"a": 6.487, "b": 7.883, "c": 15.375}, "sites": [["Cs", "4a", 0.2475, 0.1425, 0.156], ["V", "4a", 0.1685, 0.6858, 0.9755], ["N", "4a", 0.1306, 0.0091, 0.8891], ["N", "4a", 0.1319, 0.6176, 0.1567], ["O", "4a", 0.1023, 0.7711, 0.1547], ["O", "4a", 0.1072, 0.0551, 0.9647], ["O", "4a", 0.1019, 0.2112, 0.5146], ["O", "4a", 0.1218, 0.1024, 0.8255], ["O", "4a", 0.1269, 0.5296, 0.2222], ["O", "4a", 0.1671, 0.8477, 0.8737], ["O", "4a", 0.1706, 0.539, 0.0828], ["O", "4a", 0.2142, 0.5289, 0.9153]], "relaxed_in": "r²SCAN", "starting_structure": "a calculated one from the Materials Project"}, "values": {"refractive_index_at_long_wavelengths": 1.72, "electronic_permittivity": 2.97, "refractive_index_at_589_nm": 1.77, "refractive_index_at_589_nm_by_polarisation": {"along a": 1.73, "along b": 1.79, "along c": 1.79}, "birefringence_at_long_wavelengths": 0.09, "birefringence_at_589_nm": 0.069, "abbe_number": 20, "onset_of_direct_absorption_at_1_per_μm_eV": 3.19, "onset_above_band_gap_eV": 0.03, "onset_of_direct_absorption_at_10_per_μm_eV": 3.96, "direct_absorption_at_589_nm_per_μm": 0, "efficiency_of_an_ideal_solar_cell_0.5_μm_thick_by_direct_absorption_percent": 1.3}, "ground_state": {"method": "r²SCAN", "program": "dft", "energy_above_hull_meV_per_atom": 0, "magnetic_order": "none"}, "notes_on_the_results": {"notes": ["Every transition is moved up by 1.36 eV, which makes the least direct gap 3.16 eV, as in HSE06. That is also its band gap.", "The transition across r²SCAN's least direct gap, at Γ, is weak: its Kane energy 2|p|²/m is 0.02 eV, as a mean over polarisations (0.05 along a, 0.00 along b and 0.00 along c). That is summed over the 2 transitions within about 0.03 eV of the lowest. The first transition at that point whose mean Kane energy is 1 eV or more lies 2.82 eV higher.", "Some polarisation reaches 1 per μm at 3.16 eV, but from 3.51 to 3.90 eV none does, and only at 4.02 eV do they all. By axis, it is first reached at 3.16 eV along a, 4.02 eV along b and 4.01 eV along c. In between, the strongest absorption falls back to 0.14 per μm, at 3.86 eV.", "Up to 10 eV, the mean ε₂, smoothed by 0.1 eV, has peaks of 1.8 at 4.1 eV, 4.0 at 6.6 eV, 6.1 at 7.1 eV and 1.1 at 9.0 eV.", "Sunlight (AM1.5G) offers 1.2 mA/cm² above the band gap of 3.16 eV, of which a film 500 nm thick on a mirror, with no reflection at its front, absorbs 0.5. With only the radiative loss of a perfect absorber with that gap, a film's efficiency would be 1.3%.", "A weaker band lies below the main absorption, and the onset at 1 per μm may be either's."]}, "run_times": {"this_property": ["HSE06 single point with band energies (48 atoms, 18 k-points, bands at 6 k-points): 90 s on 32 vCPUs (Intel Xeon).", "r²SCAN single point with independent-particle optics (48 atoms, 24 k-points, 12-point k-mesh for the optics, 339 bands, k·p interpolation between the k-points): 57 s on 16 vCPUs (AMD EPYC).", "r²SCAN single point with independent-particle optics (48 atoms, 24 k-points, 1 k-point for the optics, 91 empty bands): 81 s on 16 vCPUs (Intel Xeon).", "Together these used 85 vCPU-minutes."]}}